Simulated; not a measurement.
{"formula": "Rb2NaBi", "space_group": "P6_3/mmc", "property": "Bader charges", "method": {"name": "r²SCAN+rVV10, with Bader's analysis of the density", "program": "our DFT code", "known_error": "In our tests on over 100 crystals, our DFT code's and VASP's mean charges of an element differed by 0.01 e in the median, and by about 0.3 e at most, in perchlorates, where our DFT code's match a calculation with all the electrons."}, "notes": ["A Bader charge is not an oxidation state: in a salt it's usually smaller, and in an alloy it also counts how the atoms share the space.", "Our own script averages the atoms' charges, and gives any maximum of the density on a bond between two like atoms of a non-metal or metalloid to those atoms.", "The values leave out spin–orbit coupling.", "The remaining notes are on the crystal's structure and ground state.", "Without spin–orbit coupling, the gap in r²SCAN+rVV10 of a compound of Pb, Bi or Po can be far wider than the real one, as it is in PbTe and Bi₂Te₃.", "With spin–orbit coupling a gap in r²SCAN+rVV10 is usually too narrow, so it needn't be nearer the real one than the gap without."], "structure": {"cell": {"a": 5.786, "c": 11.725}, "sites": [["Rb", "4f", "1/3", "2/3", 0.5856], ["Na", "2b", 0, 0, 0.25], ["Bi", "2c", "1/3", "2/3", 0.25]], "relaxed_in": "r²SCAN+rVV10", "starting_structure": "a calculated one, made by putting other elements into a structure from the Materials Project or the Crystallography Open Database and relaxing it with the learned potential PET-OMat"}, "values": {"mean_charges_e": {"Rb": 0.67, "Na": 0.74, "Bi": -2.08}, "mean_basin_volumes_Å3": {"Rb": 34.6, "Na": 15.1, "Bi": 83.9}}, "ground_state": {"method": "r²SCAN+rVV10", "program": "our DFT code", "energy_above_hull_meV_per_atom": 0, "magnetic_order": "none"}, "run_times": {"this_property": ["Our DFT code, r²SCAN+rVV10 single point with Bader charges (8 atoms, 196 k-points): 36 s on 4 vCPUs (Intel Xeon)."]}}